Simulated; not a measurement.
{"formula": "BaGd2CuO5", "space_group": "Pnma", "property": "relaxed structure and ground state", "method": {"name": "PBE+D3", "program": "dft", "in_general": "The crystal is relaxed with density functional theory in a plane-wave PAW code, using PBE+D3, with spin. That is PBE, a GGA functional, with the D3(BJ) correction for dispersion forces. DFT starts from a learned potential's guess (PET-MAD or PET-OMat) where that lies near the starting structure, and from the starting structure too where the guess goes far. A few collinear magnetic orders are tried wherever a moment survives, and the relaxation keeps the starting symmetry unless such an order lowers it. All this is at 0 K, for perfectly ordered crystals, without zero-point energy, spin–orbit coupling or a Hubbard U."}, "structure": {"cell": {"a": 12.267, "b": 5.715, "c": 7.229}, "sites": [["Ba", "4c", 0.0941, 0.25, 0.0695], ["Gd", "4c", 0.212, 0.25, 0.6136], ["Gd", "4c", 0.4259, 0.25, 0.8957], ["Cu", "4c", 0.3392, 0.25, 0.2829], ["O", "4c", 0.4016, 0.25, 0.5784], ["O", "8d", 0.0665, 0.5089, 0.6677], ["O", "8d", 0.2271, 0.0062, 0.3522]], "relaxed_in": "PBE+D3", "starting_structure": "a calculated one from the Materials Project", "before_relaxation": {"space_group": "Pnma", "cell": {"a": 12.377, "b": 5.767, "c": 7.337}, "sites": [["Ba", "4c", 0.0938, 0.25, 0.0722], ["Gd", "4c", 0.2124, 0.25, 0.6149], ["Gd", "4c", 0.4259, 0.25, 0.8962], ["Cu", "4c", 0.339, 0.25, 0.2835], ["O", "4c", 0.4001, 0.25, 0.5825], ["O", "8d", 0.0673, 0.5079, 0.6662], ["O", "8d", 0.2276, 0.0059, 0.3545]]}}, "values": {"volume_Å3_per_atom": 14.08, "density_g_per_cm3": 7.8, "formation_energy_eV_per_atom": -2.715, "band_gap_eV": 0.8, "least_direct_gap_eV": 0.94, "magnetic_order": "antiferromagnetic", "net_spin_moment_μB_per_formula_unit": 0.0, "largest_atomic_spin_moment_μB": 6.8}, "notes_on_the_results": {"notes": ["Relaxed BaGd₂CuO₅: space group Pnma, 36 atoms in the primitive cell, 14.08 Å³ per atom, 7.80 g/cm³", "Neighbours: Ba has 11 O at 2.59 to 3.28 Å. Gd1 has 7 O at 2.34 to 2.38 Å. Gd2 has 7 O (1 at 2.31, 2 at 2.32 and 4 at 2.40 Å) and 1 Cu at 2.99 Å. Cu has 5 O (2 at 1.98, 2 at 2.02 and 1 at 2.27 Å) and 2 Gd at 2.85 and 2.99 Å [CuO₅ square pyramid]. O1 has 1 Cu at 2.27 Å, 2 Gd at 2.31 and 2.34 Å and 3 Ba (1 at 2.59 and 2 at 2.86 Å). O2 and O3 have 1 Cu at 1.98 to 2.02 Å, 3 Gd at 2.32 to 2.40 Å and 2 Ba at 2.96 to 3.28 Å. The shortest Ba–Cu distance is 3.30 Å, Gd–Gd 3.32 Å, Ba–Gd 3.60 Å and Ba–Ba 3.81 Å.", "Formation energy: −2.715 eV per atom, from bcc Ba (space group Im-3m), hcp Gd (space group P6_3/mmc, antiferromagnetic in PBE+D3, unlike the real metal), fcc Cu (space group Fm-3m) and O₂ molecules.", "Magnetism: antiferromagnetic, with no net moment. Cu spins are parallel out to 5.72 Å, and opposed in all of the Cu–Cu pairs at 5.80 Å and in all at 6.15 Å. Gd spins are opposed in all of the Gd1–Gd2 pairs at 3.32 Å and in none at 3.51 Å. The moments within atomic spheres, whose radii are about 0.4 of each atom's shortest bond and so grow with it, are Gd1 ±6.80, Gd2 ±6.78, Cu ±0.54, O2 ±0.09, O3 ±0.09 μB.", "This is the lowest state found from 64 collinear starts. On the structure relaxed from parallel spins, rougher runs with fewer k-points give the states these energies in meV per Gd or Cu atom, by the share of pairs that are opposed: this order (none of Cu–Cu at 5.10 Å, all at 5.80 Å, none at 7.23 Å and all of Gd1–Gd2 at 3.32 Å), −18.5; half of Cu–Cu at 5.10 Å, half at 5.80 Å, all at 7.23 Å and all of Gd1–Gd2 at 3.32 Å, −17.2; half of Cu–Cu at 5.10 Å, half at 5.80 Å, none at 7.23 Å and all of Gd1–Gd2 at 3.32 Å, −16.9; all of Cu–Cu at 5.10 Å, none at 5.80 Å, none at 7.23 Å and half of Gd1–Gd2 at 3.32 Å, −15.2; Cu opposed to Gd, −13.5; parallel, 0. With the full k-points, and relaxed only where that promised a gain, this state lies 18.7 meV per Gd or Cu atom below parallel spins. Relaxing this order promised next to no gain, so its structure is the one to which the parallel start relaxed. The list leaves out further states, from −16.8 up.", "Band gap (PBE+D3): 0.80 eV, indirect, from the zone-boundary point k = (0.5, 0, 0) to the zone-boundary point k = (0.5, 0.5, 0.5). The least direct gap is 0.94 eV, at the zone-boundary point k = (0.5, 0, 0). Here k is in the reciprocal axes of the conventional cell."]}, "run_times": {"this_calculation": ["The learned potential PET-OMat, first guess at the structure, which DFT may not use (36 atoms): 17 s on 4 vCPUs (AMD EPYC).", "PBE+D3 single point, 18 runs (36 atoms, spin-polarised): from 25 s (24 k-points, light settings) to 2.6 min (16 k-points) on 4 vCPUs, summing to 18 min.", "PBE+D3 single point, 53 runs (spin-polarised): from 9 s (36 atoms, 24 k-points, light settings) to 1.9 min (36 atoms, 105 k-points) on 16 vCPUs, summing to 26 min.", "PBE+D3 relaxation, 2 runs (36 atoms, spin-polarised, 5 steps): 40 s (40 k-points) and 5.5 min (105 k-points) on 16 vCPUs.", "PBE+D3 single point with band energies, 3 runs (36 atoms, 105 k-points, spin-polarised): from 99 s (bands at 88 k-points) to 5.9 min (bands at 43 k-points) on 16 vCPUs, summing to 9.3 min.", "s-dftd3, D3 dispersion energies at several volumes (36 atoms): 2 s on 4 vCPUs (AMD EPYC).", "Together these used 12 vCPU-hours."]}}